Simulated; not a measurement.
{"formula": "InGaCr2O6", "space_group": "R3", "property": "electric field gradients and quadrupole couplings", "method": {"name": "r²SCAN+U (U = 1 eV on Cr)", "program": "dft", "known_error": "In our tests on 74 crystals, none a known magnet or with a U, 83 quadrupole couplings lay typically 10% from the measured ones, but small ones can be far off, and in four salts with nearly degenerate d orbitals Fe's Mössbauer splittings were mostly 1.6 to 3 times too large."}, "notes": ["The gradients are for atoms at rest. Vzz is the tensor's principal value of largest size. A coupling is the size of eQVzz/h, for the isotope's tabulated quadrupole moment Q (Stone, IAEA, INDC(NDS)-0833, 2021). A site's number counts its element's sites in the structure's order.", "Spin–orbit coupling is left out, which can move the gradients at and beside In. In our tests it moved some heavy elements' by next to nothing, and Bi's in Bi₂Se₃ by over half.", "The gradients are those of the magnetic state, whose order, uneven filling of the orbitals or slight distortion can give a site a gradient or an asymmetry that the structure's symmetry forbids. Where it makes a site's atoms differ, the largest is given. An NQR line leaves out the hyperfine field of that order, which would split it.", "The remaining notes are on the crystal's structure and ground state.", "In our tests on oxides, the gap in r²SCAN with a U missed measured ones by 0.5 eV on average, and was about as often too wide as too narrow.", "r²SCAN+U can choose the wrong magnetic order, or give one to a crystal that really has none."], "values": {"sites": {"In": {"Vzz_1e21_V_per_m2": 8.68, "asymmetry": 0.0, "isotope": "115In", "quadrupole_coupling_size_MHz": 162, "highest_NQR_line_MHz": 27.0}, "Ga": {"Vzz_1e21_V_per_m2": 2.99, "asymmetry": 0.0, "Vzz_axis": "along c", "isotope": "69Ga", "quadrupole_coupling_size_MHz": 12.4, "highest_NQR_line_MHz": 6.18}, "Cr1": {"Vzz_1e21_V_per_m2": -0.28, "asymmetry": 0.0, "isotope": "53Cr", "quadrupole_coupling_size_MHz": 1.01, "highest_NQR_line_MHz": 0.504}, "Cr2": {"Vzz_1e21_V_per_m2": 0.63, "asymmetry": 0.0, "isotope": "53Cr", "quadrupole_coupling_size_MHz": 2.29, "highest_NQR_line_MHz": 1.15}, "O1": {"Vzz_1e21_V_per_m2": -4.88, "asymmetry": 0.47, "isotope": "17O", "quadrupole_coupling_size_MHz": 3.02, "highest_NQR_line_MHz": 0.87}, "O2": {"Vzz_1e21_V_per_m2": -4.15, "asymmetry": 0.44, "isotope": "17O", "quadrupole_coupling_size_MHz": 2.57, "highest_NQR_line_MHz": 0.745}}}, "structure": {"cell": {"a": 5.128, "c": 13.698}, "sites": [["In", "3a", 0, 0, 0], ["Ga", "3a", 0, 0, 0.4921], ["Cr", "3a", 0, 0, 0.2863], ["Cr", "3a", 0, 0, 0.7895], ["O", "9b", 0.0066, 0.3151, 0.8813], ["O", "9b", 0.0314, 0.7266, 0.3865]], "relaxed_in": "r²SCAN+U (U = 1 eV on Cr)", "starting_structure": "a calculated one from the Alexandria database"}, "ground_state": {"method": "r²SCAN+U", "program": "dft", "energy_above_hull_meV_per_atom": 45, "magnetic_order": "ferromagnetic"}, "notes_on_the_results": {"notes": ["By Löwdin's projections, Ga's p orbital along the axis of Vzz holds 0.43 electrons, and the two across it 0.45 each on average. These counts move charge from anions to cations, so they compare only between sites with like neighbours, and to about 0.03 electron. In our tests an imbalance of under 0.2 electron followed the gradient poorly."]}, "run_times": {"this_property": ["r²SCAN+U single point with electric field gradients (10 atoms, 8×8×8 k-mesh, spin-polarised): 21 s on 16 vCPUs (AMD EPYC).", "r²SCAN+U single point (10 atoms, 8×8×8 k-mesh, spin-polarised): 27 s on 16 vCPUs (AMD EPYC).", "Together these used 13 vCPU-minutes."]}}